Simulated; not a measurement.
{"formula": "LiScHfS4", "space_group": "Imma", "property": "spin–orbit splittings at the band edges", "method": {"name": "r²SCAN with spin–orbit coupling", "program": "dft", "known_error": "In our tests on 11 semiconductors with no atom heavier than tellurium, r²SCAN's split-off energies were typically 5% under the measured ones (in Carrier and Wei, arXiv:cond-mat/0403409), while its gaps are usually too narrow, and its spin splittings have had only one test against measurement (Sakano et al., arXiv:1205.3005)."}, "notes": ["The bands, and so the gap, were made self-consistent with spin–orbit coupling, with no atom moved.", "The crystal has an inversion, which with time reversal keeps every level twofold, so no band's spins are split.", "The remaining notes are on the crystal's structure and ground state.", "The gap in r²SCAN is typically 20 to 30% too narrow, by our tests."], "structure": {"cell": {"a": 7.458, "b": 7.504, "c": 10.598}, "sites": [["Li", "4e", 0, 0.25, 0.6198], ["Sc", "4a", 0, 0, 0], ["Hf", "4c", 0.25, 0.25, 0.25], ["S", "8h", 0, 0.0162, 0.2455], ["S", "8i", 0.2365, 0.25, 0.0112]], "relaxed_in": "r²SCAN", "starting_structure": "a calculated one from the Alexandria database"}, "values": {"r²SCAN_gap_without_the_coupling_eV": 1.57, "r²SCAN_gap_with_the_coupling_eV": 1.52, "valence_top_at": "Γ", "conduction_bottom_at": "Γ", "valence_split_off_energy_eV": 0.12, "valence_spin_splitting_meV": 0, "valence_spin_splitting_coefficient_α_eV_Å": 0, "conduction_spin_splitting_meV": 0, "conduction_spin_splitting_coefficient_α_eV_Å": 0}, "ground_state": {"method": "r²SCAN", "program": "dft", "energy_above_hull_meV_per_atom": 0, "magnetic_order": "none"}, "notes_on_the_results": {"notes": ["Without the coupling, the valence edge at Γ has three levels within 37 meV. With it, the second pair of levels there lies 30 meV lower than the first, and the third 140 meV lower. That fits one threefold level which the crystal field has split, with a split-off energy of 122 meV, though the levels' orbitals weren't examined.", "Without the coupling, the conduction edge isn't a threefold level that lies clear of the other bands, so it gets no split-off energy."]}, "run_times": {"this_property": ["r²SCAN+SOC single point with band energies (14 atoms, 3×3×3 k-mesh, with a search for the band edges over many further k-points): 9 s on 16 vCPUs (AMD EPYC)."]}}